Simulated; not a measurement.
{"formula": "MgCdSe2", "space_group": "P-4m2", "property": "point defect", "of": {"defect": "Cd on Mg's site"}, "method": {"name": "HSE06 supercell at one k-point, with the atoms held where r²SCAN+rVV10 left them after a search in PBEsol, and corrected for its size", "program": "VASP 6.6.1, with our DFT code for the band gap and the permittivities, and pydefect 0.10.1 for the correction", "known_error": "This sort of defect wasn't checked systematically, but donors' levels deeper than 0.1 eV were 0.3 eV from measured ones on average, and anion vacancies' 0.5 eV."}, "notes": ["Charges from +2 to −2 were calculated, in a supercell of 48 atoms whose images lie 11.3 Å apart. There, at one k-point, VASP relaxed 14 defect structures with PBEsol, and then, with r²SCAN+rVV10, the best at each charge that the defect held. A relaxation stops, often at its first step in the second functional, once it is predicted to gain under 4 meV more in the first or 8 meV in the second, and that gain is counted. One that runs out of steps may have up to 50 meV left. The size correction (after Kumagai and Oba) uses a static permittivity of 7.9 to 8.1 by axis.", "VASP then ran HSE06 on one of the defect's structures and on the perfect cell, with the atoms held. Those are the states that were stable in r²SCAN or might become so, and the hybrid hasn't tested any other charge. The valence-band top is the perfect cell's highest level, moved by r²SCAN's step from its k-point to the true top, and the gap of 2.5 eV is HSE06's by our DFT code.", "An electron that might trap itself beside it wasn't sought. Only the nearest neighbours are listed, so longer bonds may be left out.", "The remaining notes are on the crystal's structure and ground state.", "The gap in r²SCAN+rVV10 is typically 20 to 30% too narrow, by our tests."], "caution": "Some of these results are doubtful; see the notes after them.", "structure": {"cell": {"a": 4.259, "c": 5.991}, "sites": [["Mg", "1a", 0, 0, 0], ["Cd", "1c", 0.5, 0.5, 0.5], ["Se", "2g", 0, 0.5, 0.2388]], "relaxed_in": "r²SCAN+rVV10", "starting_structure": "a calculated one, made by putting other elements into a structure from the Materials Project or the Crystallography Open Database and relaxing it with the learned potential PET-OMat"}, "values": {"host_band_gap_eV": 2.49, "stable_charges": [0], "transition_levels": []}, "ground_state": {"method": "r²SCAN+rVV10", "program": "our DFT code", "energy_above_hull_meV_per_atom": 14, "magnetic_order": "none"}, "notes_on_the_results": {"notes": ["The defect is neutral at every Fermi level, with no level found in the gap. No positive state was found to be stable in the gap. No negative state was found to be stable in the gap.", "Counting from the valence-band top, the study from r²SCAN+rVV10's energies, in the same gap, has no level in the gap.", "At a charge of 0, it has 4 Se at 2.65 Å, where Mg had 4 Se at 2.57 Å.", "HSE06 often makes so wide a gap too narrow, by a few tenths of an eV or, in the widest, by over 2 eV, so levels may lie further from one edge or both than is given, and one just inside the true gap may be missed."]}, "run_times": {"this_property": ["Our DFT code, r²SCAN single point, 2 runs (4 atoms): 3 s (96 k-points) and 7 s (360 k-points) on 4 vCPUs (Intel Xeon).", "Our DFT code, r²SCAN single point with band energies, 3 runs (4 atoms): from 4 s (96 k-points, bands at 3 k-points) to 7 s (96 k-points, bands at 78 k-points) on 4 vCPUs (Intel Xeon), summing to 16 s.", "Our DFT code, HSE06 single point (4 atoms, 108 k-points): 14 s on 16 vCPUs (Intel Xeon).", "Our DFT code, r²SCAN DFPT Γ-point phonons, permittivity and Born charges with their ground state (4 atoms, 150 k-points, 600-point k-mesh for the field's response in a reduced basis): 3.1 min on 4 vCPUs (Intel Xeon).", "pydefect, finite-size charge corrections, 14 runs: 2 s each on 4 vCPUs, summing to 28 s.", "Its runs, timed or not, include those on the perfect crystal, and the semilocal search for the defect's structures."]}}